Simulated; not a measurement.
{"title": "A matched pair for the selective deposition of HfO₂: HfCp(OMe)₃, with SiMe₂(NMe₂)₂ as the inhibitor, on W(110) and on Si₃N₄", "precursor": "HfCp(OMe)₃ [(cyclopentadienyl)trimethoxohafnium]", "inhibitor": "SiMe₂(NMe₂)₂ [bis(dimethylamino)dimethylsilane]", "co-reactant": "H₂O [water]", "series": ["Selective deposition: each precursor, after SiMe₂(NMe₂)₂ [bis(dimethylamino)dimethylsilane], on two surfaces. The first is bare W(110), and the second is amorphous Si₃N₄ with 4.3 NH₂ and 4.3 NH per nm²", "Selective deposition: HfCp(OMe)₃ [(cyclopentadienyl)trimethoxohafnium], after each inhibitor, on two surfaces. The first is bare W(110), and the second is amorphous Si₃N₄ with 4.3 NH₂ and 4.3 NH per nm²"], "method": "Plane-wave PAW DFT, on periodic slabs. Learned potentials quenched any glass and proposed the poses and paths, and r²SCAN+rVV10 refined the lowest, so it gives the structures, bond lengths and charges. The other functionals' energies are single points on those structures, with hybrids only where the slab has a gap. A lower pose or path may exist, and only a few sorts of first reaction were searched. On a layer those were up to three sorts at what is left of the surface, and one attack on the inhibitor.", "known_errors": "Such calculations failed our test of whether they predict a measured selectivity. A kinetic rule, which we fixed beforehand, turned their energies into a call of growth on one surface, on the other, or with no selectivity. It was right for 22 of 50 published cases (44%), where always saying “no selectivity” is right for 25. Of the 25 selective cases it got 6 and had 3 backwards, and it called 9 of the other 25 selective. Where all the functionals agreed it was right for 19 of 38. On 24 further cases it got 11, as does that same guess. This tests the slabs, the energies and that rule together, and says nothing of any one energy's accuracy. The simpler comparisons of rates that are given here weren't tested themselves, and neither they nor the methods' agreement should be read as a forecast of whether or where a film grows. Each surface is one small, ideal patch, which is taken to stay as it is. A rate is that of the most reactive site that was found, however scarce, so a face with few such sites can seem as reactive as one with many. Steps, grain boundaries, dirt, later reactions, the precursor's decomposition in the gas and the growth of nuclei are left out, so a ratio of first steps' rates isn't a film's selectivity. This method's transition states missed our check against measurements: r²SCAN+rVV10 put 18 of 19, mostly of small molecules on silicon and metals, lower against the gas than experiments do, and was off by 0.38 eV on average (76% of their mean size, or 3.7 decades in a rate at 250 °C), and rev-vdW-DF2 by 0.30 eV (59%). A second check judged r²SCAN+rVV10's mean errors by pass marks that we fixed beforehand. Its measurements are mostly of small molecules, and its desorptions mostly of weakly bound ones, near 200 K. The 55 free-energy barriers to desorption from metals were 22% off, mostly too high, which passes, but is no better than guessing one value for all (rev-vdW-DF2 was 30% off, mostly too low, and misses). Without Au and Ag r²SCAN+rVV10's error is 32%, which would miss. The 31 on bare oxides and graphite were 18% off, which passes (rev-vdW-DF2 was 29% off, and misses). The 20 prefactors of desorption were 1.5 decades off, mostly too high, which only just passes, but is no better than guessing one value for all. The 16 free-energy barriers to a first reaction on metals were 26% off, mostly too low, which misses (rev-vdW-DF2 was 26% off, mostly too low, and misses). The 14 free-energy barriers to a layer's decomposition on metals were 51% off, mostly too high, which misses, and is no better than guessing one value for all (rev-vdW-DF2 was 50% off, and misses). The worst was four times too high, in a perfect layer that left its fragments no free site, and 3 more layers gave no value. The 10 chances that a precursor reacts at a collision were 4.2 decades off, too high in 8, which misses, and is no better than guessing one value for all (rev-vdW-DF2 was 4.0 decades off, too high in 8, and misses). About half of those references are our estimates from the dose that saturates a face, whereas the calculation is for its best site. The 12 chances that H₂ or CH₄ reacts at a collision with a metal were 1.6 decades off, too high in 12, which passes (rev-vdW-DF2 was 1.0 decades off, too high in 10, and passes). The 43 full layers' densities were 27% off, which misses. On metals the outcome was right for 42 of 43 molecules that react on heating, and 18 of 27 that leave whole, which misses. Another 5 of its slowest cases hadn't ended. No rate was checked for a precursor of Mo, Ru or Hf, on a native oxide, or for any precursor on a layer. The Si₃N₄ slab isn't in its lowest form. The values here count from the slab as it was prepared, unless they say otherwise.", "definitions": "Energies are electronic ones, in eV, with no zero-point term. A binding energy, a top and a reaction energy count from the surface and the molecule apart, and are negative where they lie lower. A reaction's top is its highest saddle, or what stands in for one, and its products may lie higher still. Its barrier is that top above the whole molecule's bound state, as it's given. No barrier was searched between that state and the gas or a path's start, so the desorption barrier is taken as the binding's size. A reaction's values are those of the site where its path was followed, and its product may lie lower at another. A table of the fastest reaction's rates takes each method's own fastest at each temperature. But on a layer each reaction's way in from the gas was followed too, and gives the top where it's the harder step. A layer's loss counts from the intact layer, with any co-reactant apart. It's that of one of the better-held molecules, so a weaker one may go sooner, and the last ones later. A method that has no value for it is given r²SCAN+rVV10's in the fates. Those and the uptakes are a freshly dosed layer's, before any co-reactant. A star marks what is bound to the surface, and ·H a molecule or ligand that has taken up a hydrogen.", "rates": {"about": "Rates are by transition-state theory, from each named method's energies on r²SCAN+rVV10's structures, with a value for each temperature. The spread is the range of the methods' logarithms. rev-vdW-DF2 and optB88-vdW are close kin, so their agreement shows little. Gases are ideal, with their translation, rigid rotation, symmetry number and spin. Calculated vibrations are r²SCAN+rVV10's harmonic ones, of the whole molecule and of the surface's light atoms that it engages. A small imaginary one counts as real, and any under 50 cm⁻¹ is raised to that. Estimated vibrations come from a rule of ours, which turns a gas's rigid motions into soft vibrations and is fitted to calculated ones, so their prefactors are only typical ones. On 919 calculated states, most of them outside that fit, it misses the free energy's thermal part by 12% on average (about 13-fold in a rate at 280 °C), and by far more with bulky ligands, so it's shifted to match a like calculated state where there is one. For a bulky precursor that is bonded or reacting on an insulator's layer, that shift instead comes from fits of ours to how tightly its structure is held, made on about 4,000 calculated states. With each face left out in turn, they miss those states' thermal part by 5% on average (about threefold in a rate at 250 °C). They're less sure in the most crowded states, and at a top that is no saddle. On a conductor's layer the same fits are used, and are less sure, since they were made on insulators. They're corrected there by half of their mean miss on the clean face, for that precursor or else for others. Every site is taken to cover 0.2 nm², to match the calculated one, to ignore its neighbours and to trap each molecule that strikes it while it's empty. Desorption follows from that by detailed balance. “At once” marks a constant over kT/h, about 10¹³ s⁻¹, where this theory fails and no spread is given. A reaction's rate is how fast an unreacted site is converted for good, if that were its only reaction. A product can fall back until its by-product leaves, or until a further step uses it up, which is assumed to take a second. Only the time that a site spends unreacted is counted, so a rate can exceed that step's. A layer's group that leaves as a molecule counts as lost only once it's in the gas. An H atom that splits off an arriving molecule on a metal is assumed not to return. The rate includes the wait for a molecule, so it can't exceed the collisions, and methods that all reach that limit may still differ on the barrier. Tunnelling, other conformers and a weakly bound molecule's free gliding are left out, so the spread isn't the whole error. These are single steps on an ideal face, and not rates of growth.", "celsius": [150, 250, 350], "pressures_Pa": {"precursor": 10, "inhibitor": 100, "co-reactant": 100}}, "surfaces": {"W(110)": {"is": "bare W(110)", "work_function_eV": {"r²SCAN+rVV10": 4.99}}, "Si₃N₄": {"is": "amorphous Si₃N₄ with 4.3 NH₂ and 4.3 NH per nm²", "note": "This is one patch of 1.2 nm² of one glass, whose sites differ from each other and from other patches'. Its top has tetrahedra that share an edge, which may be unusually reactive.", "slab's_band_edges_from_the_vacuum_eV": {"r²SCAN+rVV10": {"highest_filled": -4.53, "lowest_empty": -0.76}, "HSE06-D3(BJ)": {"highest_filled": -5.15, "lowest_empty": -0.75}}}}, "precursor_on_the_clean_surfaces": {"W(110)": {"cell": "1.13 nm², 64 atoms before the gas, 3×3 k-points and 540 eV", "whole_molecule": {"held_by": "4 bonds between its Hf and the face's W and 3 bonds between its O and the face's W", "shortest_distances_Å": {"its Hf to the face's W": 2.79, "its O to the face's W": 2.05}, "its_most_stretched_bond": "Hf–O, by 14%", "bader_charge_of_the_bound_molecule_e": -0.52, "binding_energy_eV": {"r²SCAN+rVV10": -3.86, "rev-vdW-DF2": -3.3, "optB88-vdW": -3.37, "spread": "0.56 eV (15%)"}, "vibrations": "calculated", "desorption": {"log10_prefactor_per_second_at_250_C": 23.2, "log10_rate_constant_per_second": {"r²SCAN+rVV10": [-21.8, -13.2, -7.4], "rev-vdW-DF2": [-15.2, -7.9, -2.9], "optB88-vdW": [-16.0, -8.5, -3.5], "spread": [6.6, 5.3, 4.5]}}}, "fastest_reaction_by_r²SCAN+rVV10_at_250_C": {"equation": "HfCp(OMe)₃ → HfC₈H₁₂O₃* + H* + H*, in which further bonds part too", "sort": "scission of one of its C–H bonds", "lengths_at_its_top_Å": {"C–H, parting": 1.32}, "bader_charge_of_the_gas's_atoms_at_its_end_e": -2.83, "barrier_eV": {"r²SCAN+rVV10": 0.56, "rev-vdW-DF2": 0.63, "optB88-vdW": 0.94, "spread": "0.38 eV (68%)"}, "top_eV": {"r²SCAN+rVV10": -3.29, "rev-vdW-DF2": -2.67}, "reaction_energy_eV": {"r²SCAN+rVV10": -6.22, "rev-vdW-DF2": -5.36, "optB88-vdW": -5.14, "spread": "1.08 eV (17%)"}, "vibrations": "calculated and estimated", "log10_prefactor_per_second_at_250_C": 11.9, "notes_on_the_results": {"doubts": ["Bonds other than its own changed too, and the energies include that."]}}, "log10_rate_of_the_fastest_reaction_per_site_per_second": {"r²SCAN+rVV10": [4.1, 4.1, 4.1], "rev-vdW-DF2": [4.1, 4.1, 4.1], "optB88-vdW": [3.8, 4.1, 4.1], "spread": [0.3, 0.0, 0.0]}, "other_reactions": [{"equation": "HfCp(OMe)₃ → Hf(C₅H₅)(OMe)₂* + OMe*", "r²SCAN+rVV10": {"top_eV": -3.31, "reaction_energy_eV": -4.01}, "notes_on_the_results": {"doubts": ["At 250 °C its product mostly falls back."]}}, {"equation": "HfCp(OMe)₃ → Hf(OMe)₃* + C₅H₅*", "doubts": ["Some of these results are doubtful; see the notes after them."], "r²SCAN+rVV10": {"reaction_energy_eV": -4.22}, "notes_on_the_results": {"doubts": ["Its reaction energy is that of a lower form of the product, to which no way was calculated."]}}]}, "Si₃N₄": {"cell": "1.16 nm², 105 atoms before the gas, 1×1 k-points and 540 eV", "whole_molecule": {"held_by": "1 bond between its O and the face's Si, 1 bond between its Hf and the face's N and 2 hydrogen bonds between its O and the face's H", "shortest_distances_Å": {"its O to the face's Si": 1.86, "its Hf to the face's N": 2.36, "its O to the face's H": 2.13}, "its_most_stretched_bond": "Hf–O, by 12%", "bader_charge_of_the_bound_molecule_e": -0.14, "binding_energy_eV": {"r²SCAN+rVV10": -1.32, "rev-vdW-DF2": -1.03, "optB88-vdW": -1.31, "HSE06-D3(BJ)": -1.36, "ωB97M-V": -1.46, "spread": "0.43 eV (33%)"}, "vibrations": "calculated", "desorption": {"log10_prefactor_per_second_at_250_C": 22.6, "log10_rate_constant_per_second": {"r²SCAN+rVV10": [8.5, 11.2, 13.0], "rev-vdW-DF2": [11.9, "at once", "at once"], "optB88-vdW": [8.5, 11.2, 13.0], "HSE06-D3(BJ)": [8.0, 10.8, 12.7], "ωB97M-V": [6.7, 9.8, 11.8], "spread": [5.2, null, null]}}}, "fastest_reaction_by_r²SCAN+rVV10_at_250_C": {"equation": "N–H* + HfCp(OMe)₃ → N–Hf(C₅H₅)(OMe)₂* + MeOH", "sort": "exchange of its OMe with the face's N–H", "lengths_at_its_top_Å": {"N–H, parting": 1.42, "H–O, forming": 1.11, "Hf–N, forming": 2.26}, "barrier_eV": {"r²SCAN+rVV10": 0.7, "rev-vdW-DF2": 0.65, "optB88-vdW": 0.69, "HSE06-D3(BJ)": 0.72, "ωB97M-V": 0.85, "spread": "0.20 eV (29%)"}, "top_eV": {"r²SCAN+rVV10": -0.62, "rev-vdW-DF2": -0.38, "optB88-vdW": -0.62, "HSE06-D3(BJ)": -0.64, "ωB97M-V": -0.61, "spread": "0.26 eV (42%)"}, "reaction_energy_with_the_by_product_in_the_gas_eV": {"r²SCAN+rVV10": -0.13, "rev-vdW-DF2": 0.02, "optB88-vdW": -0.14, "HSE06-D3(BJ)": -0.31, "ωB97M-V": -0.23, "spread": "0.33 eV (254%)"}, "desorption_barrier_of_the_by_product_eV": {"r²SCAN+rVV10": 0.5, "rev-vdW-DF2": 0.4, "optB88-vdW": 0.5, "HSE06-D3(BJ)": 0.35, "ωB97M-V": 0.43, "spread": "0.15 eV (30%)"}, "vibrations": "calculated", "log10_prefactor_per_second_at_250_C": 13.3}, "log10_rate_of_the_fastest_reaction_per_site_per_second": {"r²SCAN+rVV10": [0.8, 0.2, -0.5], "rev-vdW-DF2": [-1.3, -1.9, -2.4], "optB88-vdW": [0.9, 0.3, -0.5], "HSE06-D3(BJ)": [2.1, 0.7, -0.3], "ωB97M-V": [1.6, 0.4, -0.5], "spread": [3.4, 2.6, 2.1]}, "other_reactions": [{"equation": "N–H* + HfCp(OMe)₃ → N–Hf(OMe)₃* + CpH", "r²SCAN+rVV10": {"top_eV": -0.01, "reaction_energy_with_the_by_product_in_the_gas_eV": -0.33}}]}}, "inhibitor_on_the_clean_surfaces": {"W(110)": {"cell": "1.13 nm², 64 atoms before the gas, 3×3 k-points and 510 eV", "whole_molecule": {"held_by": "2 bonds between its N and the face's W", "shortest_distances_Å": {"its N to the face's W": 2.38}, "its_most_stretched_bond": "Si–N, by 5%", "bader_charge_of_the_bound_molecule_e": -0.11, "binding_energy_eV": {"r²SCAN+rVV10": -1.95, "rev-vdW-DF2": -1.6, "optB88-vdW": -1.61, "spread": "0.35 eV (18%)"}, "vibrations": "calculated", "desorption": {"log10_prefactor_per_second_at_250_C": 20.9, "log10_rate_constant_per_second": {"r²SCAN+rVV10": [-1.4, 2.9, 5.7], "rev-vdW-DF2": [2.7, 6.2, 8.5], "optB88-vdW": [2.5, 6.1, 8.4], "spread": [4.1, 3.3, 2.8]}}}, "fastest_reaction_by_r²SCAN+rVV10_at_250_C": {"equation": "SiMe₂(NMe₂)₂ → C₆H₁₇N₂Si* + H*, by C–H scission", "sort": "scission of one of its C–H bonds", "lengths_at_its_top_Å": {"C–H, parting": 1.41}, "bader_charge_of_the_gas's_atoms_at_its_end_e": -0.96, "barrier_eV": {"r²SCAN+rVV10": 0.21, "rev-vdW-DF2": 0.23, "optB88-vdW": 0.34, "spread": "0.13 eV (62%)"}, "top_eV": {"r²SCAN+rVV10": -1.74, "rev-vdW-DF2": -1.37, "optB88-vdW": -1.27, "spread": "0.47 eV (27%)"}, "vibrations": "calculated and estimated", "log10_prefactor_per_second_at_250_C": 12.4}, "log10_rate_of_the_fastest_reaction_per_site_per_second": {"r²SCAN+rVV10": [5.3, 5.3, 5.2], "rev-vdW-DF2": [5.3, 5.3, 5.2], "optB88-vdW": [5.3, 5.3, 5.2], "spread": [0.0, 0.0, 0.0]}, "other_reactions": [{"equation": "SiMe₂(NMe₂)₂ → SiMe₂(NMe₂)* + NMe₂*", "doubts": ["Some of these results are doubtful; see the notes after them."], "r²SCAN+rVV10": {"top_eV": -1.76}, "notes_on_the_results": {"doubts": ["On its path the molecule comes near its periodic image, so the values include that contact.", "Its reaction energy is that of a lower form of the product, to which no way was calculated."]}}]}, "Si₃N₄": {"cell": "1.16 nm², 105 atoms before the gas, 1×1 k-points and 510 eV", "whole_molecule": {"held_by": "1 hydrogen bond between its N and the face's H", "shortest_distances_Å": {"its N to the face's H": 2.31}, "bader_charge_of_the_bound_molecule_e": 0.0, "binding_energy_eV": {"r²SCAN+rVV10": -0.75, "rev-vdW-DF2": -0.66, "optB88-vdW": -0.92, "HSE06-D3(BJ)": -0.81, "ωB97M-V": -0.87, "spread": "0.26 eV (35%)"}, "vibrations": "calculated", "desorption": {"log10_prefactor_per_second_at_250_C": 18.2, "log10_rate_constant_per_second": {"r²SCAN+rVV10": [10.6, 12.0, 13.0], "rev-vdW-DF2": [11.7, 12.9, "at once"], "optB88-vdW": [8.6, 10.4, 11.7], "HSE06-D3(BJ)": [9.9, 11.5, 12.5], "ωB97M-V": [9.2, 11.0, 12.1], "spread": [3.1, 2.5, null]}}}, "fastest_reaction_by_r²SCAN+rVV10_at_250_C": {"equation": "N–H* + SiMe₂(NMe₂)₂ → N–SiMe₂(NMe₂)* + HNMe₂", "sort": "exchange of its NMe₂ with the face's N–H", "lengths_at_its_top_Å": {"N–H, parting": 1.69, "H–N, forming": 1.07, "Si–N, forming": 2.45}, "barrier_eV": {"r²SCAN+rVV10": 1.43, "rev-vdW-DF2": 1.38, "optB88-vdW": 1.43, "HSE06-D3(BJ)": 1.43, "ωB97M-V": 1.49, "spread": "0.11 eV (8%)"}, "top_eV": {"r²SCAN+rVV10": 0.68, "rev-vdW-DF2": 0.72, "optB88-vdW": 0.5, "HSE06-D3(BJ)": 0.61, "ωB97M-V": 0.62, "spread": "0.22 eV (32%)"}, "reaction_energy_with_the_by_product_in_the_gas_eV": {"r²SCAN+rVV10": -0.47, "rev-vdW-DF2": -0.41, "optB88-vdW": -0.56, "HSE06-D3(BJ)": -0.62, "ωB97M-V": -0.55, "spread": "0.21 eV (45%)"}, "desorption_barrier_of_the_by_product_eV": {"r²SCAN+rVV10": 0.43, "rev-vdW-DF2": 0.41, "optB88-vdW": 0.52, "HSE06-D3(BJ)": 0.48, "ωB97M-V": 0.45, "spread": "0.11 eV (26%)"}, "vibrations": "calculated", "log10_prefactor_per_second_at_250_C": 11.3}, "log10_rate_of_the_fastest_reaction_per_site_per_second": {"r²SCAN+rVV10": [-10.9, -9.2, -8.0], "rev-vdW-DF2": [-11.4, -9.6, -8.3], "optB88-vdW": [-8.8, -7.5, -6.6], "HSE06-D3(BJ)": [-10.1, -8.6, -7.5], "ωB97M-V": [-10.3, -8.7, -7.6], "spread": [2.6, 2.1, 1.7]}}}, "inhibitor_layers": {"W(110)": {"form": "a layer of SiC₄H₁₂N and C₂H₆N from SiMe₂(NMe₂)₂, held by Si–W and N–W bonds (SiMe₂(NMe₂)₂ → SiC₄H₁₂N* + C₂H₆N*)", "molecules_in_the_cell": 2, "molecules_per_nm2": 1.3, "height_Å": 4.6, "bonds_to_the_face_of_its_largest_fragment": {"Si–W": {"for_each_molecule": 2.0, "mean_Å": 2.73}, "N–W": {"for_each_molecule": 1.0, "mean_Å": 2.28}}, "share_of_the_face_hidden_from_above": 0.83, "widest_opening_from_above_Å": 2.0, "widest_opening_with_one_missing_Å": 6.2, "energy_of_adding_the_first_eV": {"r²SCAN+rVV10": -3.34, "rev-vdW-DF2": -3.0, "optB88-vdW": -2.93, "spread": "0.41 eV (12%)"}, "loss_by_heat": {"equation": "C₄H₁₂NSi* → CH₃* + C₃H₉NSi*", "doubts": ["Only the scission of one of each molecule's Si–C bonds was searched. Its other bonds may part far sooner.", "Some of these results are doubtful; see the notes after them."], "top_eV": {"r²SCAN+rVV10": 0.74, "rev-vdW-DF2": 0.73, "optB88-vdW": 0.76, "spread": "0.03 eV (4%)"}, "reaction_energy_eV": {"r²SCAN+rVV10": 0.48, "rev-vdW-DF2": 0.46, "optB88-vdW": 0.49, "spread": "0.03 eV (6%)"}, "vibrations": "calculated and estimated", "log10_rate_of_crossing_its_top_per_molecule_per_second": {"r²SCAN+rVV10": [4.2, 5.9, 7.0], "rev-vdW-DF2": [4.4, 6.0, 7.1], "optB88-vdW": [4.0, 5.7, 6.9], "spread": [0.4, 0.3, 0.2]}, "notes_on_the_results": {"doubts": ["By r²SCAN+rVV10 at 250 °C its product mostly falls back, so its rate of crossing is an upper limit on its decomposing by this path.", "In C₄H₁₂NSi* → CH₃* + C₃H₉NSi* nothing was followed to the gas. Its products lie where the path ended, which may be far above their lowest places. So the molecule may decompose nearly as fast as it crosses that top."]}}, "loss_by_H₂O": {"equation": "C₄H₁₂NSi* + H₂O → C₄H₁₃NOSi + H*", "doubts": ["Some of these results are doubtful; see the notes after them."], "top_eV": {"r²SCAN+rVV10": -0.08, "rev-vdW-DF2": 0.04, "optB88-vdW": 0.07, "spread": "0.15 eV"}, "reaction_energy_with_the_by_product_in_the_gas_eV": {"r²SCAN+rVV10": 0.48, "rev-vdW-DF2": 0.45, "optB88-vdW": 0.45, "spread": "0.03 eV (6%)"}, "vibrations": "calculated", "log10_rate_per_molecule_per_second": {"r²SCAN+rVV10": [-5.7, -0.9, 2.3], "rev-vdW-DF2": [-2.1, 1.9, 2.4], "optB88-vdW": [-2.4, 1.7, 2.1], "spread": [3.6, 2.8, 0.3]}, "notes_on_the_results": {"doubts": ["Its path passes through a minimum at -1.71 eV in r²SCAN+rVV10, and its rate includes the wait there, with another state's vibrations standing in for that minimum's.", "The layer is crowded, in that its weakest molecule gains 0.4 eV less than a lone one in r²SCAN+rVV10. Any one molecule's loss can relieve that, so a fast loss may only thin the layer."]}}}, "Si₃N₄": {"no_layer": "No layer was built, since by r²SCAN+rVV10 the whole molecule leaves within a second even at 100 °C, and no reaction that was found would leave a lasting product within an hour at 1 kPa and up to 400 °C."}}, "precursor_on_a_full_layer": {"W(110)": {"note": "These take the layer as given, though r²SCAN+rVV10 doesn't show it to stay at 150 or 250 or 350 °C.", "cell": "1.48 nm², with 138 atoms in the slab and its layer, 2×2 k-points and a cutoff of 540 eV", "not_searched": ["The clean face's reaction HfCp(OMe)₃ → Hf(OMe)₃* + C₅H₅* wasn't searched here."], "whole_molecule": {"held_by": "no bond or hydrogen bond, going by distances", "shortest_distances_Å": {"its Hf to an inhibitor's H": 3.32}, "height_of_its_Hf_above_the_undisturbed_layer's_highest_heavy_atom_Å": 2.8, "bader_charge_of_the_bound_molecule_e": -0.02, "binding_energy_eV": {"r²SCAN+rVV10": -0.66, "rev-vdW-DF2": -0.53, "optB88-vdW": -0.79, "spread": "0.26 eV (39%)"}, "vibrations": "estimated", "desorption": {"log10_rate_constant_per_second": {"r²SCAN+rVV10": [11.8, "at once", "at once"], "rev-vdW-DF2": ["at once", "at once", "at once"], "optB88-vdW": [10.3, 11.8, 12.9]}}}, "fastest_reaction_by_r²SCAN+rVV10_at_250_C": {"equation": "HfCp(OMe)₃ → C₈H₁₃HfO₃* + H*, by C–H scission", "doubts": ["Some of these results are doubtful; see the notes after them."], "sort": "scission of one of its C–H bonds", "lengths_at_its_top_Å": {"C–H, parting": 1.57}, "barrier_eV": {"r²SCAN+rVV10": 1.42, "rev-vdW-DF2": 1.45, "optB88-vdW": 1.52, "spread": "0.10 eV (7%)"}, "reaction_energy_eV": {"r²SCAN+rVV10": -0.14, "rev-vdW-DF2": 0.17, "optB88-vdW": 0.0, "spread": "0.31 eV (221%)"}, "vibrations": "estimated", "log10_prefactor_per_second_at_250_C": 8.5, "notes_on_the_results": {"doubts": ["By r²SCAN+rVV10 at 250 °C its H could return within a second, so its rate holds only if that H is carried off."]}}, "log10_rate_of_the_fastest_reaction_per_site_per_second": {"r²SCAN+rVV10": [-14.3, -12.7, -11.6], "rev-vdW-DF2": [-16.2, -14.3, -12.9], "optB88-vdW": [-14.0, -12.4, -11.4], "spread": [2.2, 1.9, 1.5]}, "other_reactions": [{"equation": "HfCp(OMe)₃ → Hf(C₅H₅)(OMe)₂* + OMe*", "doubts": ["Some of these results are doubtful; see the notes after them."], "r²SCAN+rVV10": {"reaction_energy_eV": 0.72}, "notes_on_the_results": {"doubts": ["At 250 °C its product mostly falls back.", "Its saddle wasn't followed down to the reactants and the products.", "The search moved inhibitors by up to 2.4 Å across the face, and the energies include that. No barrier to those moves was calculated, so the layer may block more than this shows."]}}]}}, "precursor_on_a_layer_with_one_molecule_missing": {"W(110)": {"note": "These take the layer as given, though r²SCAN+rVV10 doesn't show it to stay at 150 or 250 or 350 °C.", "cell": "1.48 nm², with 111 atoms in the slab and its layer, 2×2 k-points and a cutoff of 540 eV", "not_searched": ["No further reaction was searched, since in the learned potential the precursor reacts freely with the face itself."], "whole_molecule": {"held_by": "bonding of its Hf to the face's W, bonding of its O to the face's W, bonding of its C to the face's W and bonding of its H to the face's W", "shortest_distances_Å": {"its O to the face's W": 2.1, "its Hf to the face's W": 2.93}, "height_of_its_Hf_above_the_undisturbed_layer's_highest_heavy_atom_Å": -1.2, "bader_charge_of_the_bound_molecule_e": -1.13, "binding_energy_eV": {"r²SCAN+rVV10": -2.82, "rev-vdW-DF2": -2.27, "optB88-vdW": -2.26, "spread": "0.56 eV (20%)"}, "vibrations": "estimated", "desorption": {"log10_prefactor_per_second_at_250_C": 23.4, "log10_rate_constant_per_second": {"r²SCAN+rVV10": [-9.7, -3.4, 0.9], "rev-vdW-DF2": [-3.2, 1.9, 5.3], "optB88-vdW": [-3.1, 2.0, 5.4], "spread": [6.6, 5.4, 4.5]}}}, "fastest_reaction_by_r²SCAN+rVV10_at_250_C": {"equation": "HfCp(OMe)₃ → C₈H₁₃HfO₃* + H*, by C–H scission", "sort": "scission of one of its C–H bonds", "lengths_at_its_top_Å": {"C–H, parting": 1.52}, "barrier_eV": {"r²SCAN+rVV10": 0.1, "rev-vdW-DF2": 0.09, "optB88-vdW": 0.11, "spread": "0.02 eV (20%)"}, "top_eV": {"r²SCAN+rVV10": -2.72, "rev-vdW-DF2": -2.18, "optB88-vdW": -2.15, "spread": "0.57 eV (21%)"}, "reaction_energy_eV": {"r²SCAN+rVV10": -3.86, "rev-vdW-DF2": -3.23, "optB88-vdW": -3.2, "spread": "0.66 eV (17%)"}, "vibrations": "estimated", "log10_prefactor_per_second_at_250_C": 13.2}, "log10_rate_of_the_fastest_reaction_per_site_per_second": {"r²SCAN+rVV10": [4.1, 4.1, 4.1], "rev-vdW-DF2": [4.1, 4.1, 4.1], "optB88-vdW": [4.1, 4.1, 4.1], "spread": [0.0, 0.0, 0.0]}}}, "comparison": {"about": "These are calculated steps on ideal slabs, and no forecast of whether or where a film grows, even where the methods agree. A rule that we built on such steps called 22 of 50 published cases of selective deposition rightly (44%), where always saying “no selectivity” gets 25. What follows comes from the same states as the rates above. The precursor's uptake is how often an empty site gains it for at least a second. Where the bound molecule stays that long, every collision is assumed to count, less any that a calculated saddle before that state turns back. Otherwise it's the collisions times the chance of its likeliest reaction that leaves its central atom there. It has a range where a product can fall back or carry that atom off, or where the whole molecule, if it ignored its neighbours, would fill most sites but leaves within a second, as the further step that uses that state up takes a second or no time. Where r²SCAN+rVV10 has a by-product leave within that second, its calculated exit is the further step, and gives no range. By our own criterion the inhibitor stays where a lone molecule takes the layer's form within 100 s at 100 Pa, and then can't return to the gas within a second. A form that loses an H to a metal, or an acidic one to a bare metallic nitride's N or a metal's adsorbed O (whose hop to the metal is assumed), stays instead unless it's over 0.2 eV uphill in free energy, with that H adsorbed or gone as H₂ at 0.1 Pa, and always where we lack the H's energy. The layer is then taken to be complete, unless heat removes one of its molecules, or takes one over the top of a scission on a metal (other than a β hydrogen's), within a second, which may only thin it, and the precursor then has no rate. Nor has it where a form that wouldn't last crosses such a top, or loses one of two fragments other than H, sooner than it returns to the gas. Otherwise, where no form stays the surface is taken to be clean, though a few molecules may still break there, and where only another form does, whose layer wasn't calculated, the precursor has no rate. A layer is full by our own cut-off on what a further molecule gains, and a missing molecule's site is as it was before the inhibitor came. Further bonds, cross-links and reactions of a molecule's leftover ligands are left out, and only a few sorts of loss were searched. A form that has given off a by-product is assumed not to return, though on a hydroxylated oxide it might, by taking a neighbouring OH's proton.", "the_inhibitor's_fate": {"W(110)": {"note": "These leave out a possible way of decomposing, which wasn't searched.", "r²SCAN+rVV10": ["thins or decomposes", "thins or decomposes", "thins or decomposes"], "rev-vdW-DF2": ["thins or decomposes", "thins or decomposes", "thins or decomposes"], "optB88-vdW": ["thins or decomposes", "thins or decomposes", "thins or decomposes"]}, "Si₃N₄": {"r²SCAN+rVV10": ["reacts too slowly to stay", "reacts too slowly to stay", "reacts too slowly to stay"], "rev-vdW-DF2": ["reacts too slowly to stay", "reacts too slowly to stay", "reacts too slowly to stay"], "optB88-vdW": ["reacts too slowly to stay", "reacts too slowly to stay", "reacts too slowly to stay"], "HSE06-D3(BJ)": ["reacts too slowly to stay", "reacts too slowly to stay", "reacts too slowly to stay"], "ωB97M-V": ["reacts too slowly to stay", "reacts too slowly to stay", "reacts too slowly to stay"]}}, "log10_of_the_precursor's_uptake_on_W(110)_over_that_on_Si₃N₄": {"without the inhibitor": {"r²SCAN+rVV10": [3.4, 3.9, 4.6], "rev-vdW-DF2": [5.4, 6.0, 6.5], "optB88-vdW": [3.2, 3.8, 4.5], "spread": [2.2, 2.2, 2.0]}}, "at_250_C": {"the inhibitor": "By r²SCAN+rVV10, on W(110) the inhibitor thins or decomposes, and on Si₃N₄ it reacts too slowly to stay. On W(110) heat breaks up a better-held molecule of the layer in very roughly 10^-6 s (C₄H₁₂NSi* → CH₃* + C₃H₉NSi*, +0.5 eV), though its fragments may rejoin. What that leaves can differ from the calculated gap. On W(110) H₂O removes a better-held molecule of the layer in about 10^1 s (C₄H₁₂NSi* + H₂O → C₄H₁₃NOSi + H*, +0.5 eV), which may only thin it, as it's crowded. What that leaves can differ from the calculated gap.", "without the inhibitor": "By r²SCAN+rVV10, on W(110) the precursor binds by 3.9 eV and stays, and is assumed to be taken up at every collision, which is an upper limit, as any barrier on its way in is left out. On Si₃N₄ the precursor is taken up by reacting (N–H* + HfCp(OMe)₃ → N–Hf(C₅H₅)(OMe)₂* + MeOH), at about 10^0 s⁻¹. Its calculated uptake is at least tenfold faster on W(110) by all 3 methods. It's over 1 s⁻¹ on both by r²SCAN+rVV10 and optB88-vdW."}}, "run_times": {"about": "Measured hours of all the calculations that this pair draws on, most of which other records share. A card is a GPU.", "programs": ["dft", "dft", "PET-MAD-S 1.6.0", "simple-dftd3 1.7"], "r²SCAN+rVV10": {"core_hours": 1540.08, "card_hours": 0.08}, "rev-vdW-DF2": {"core_hours": 145.9}, "optB88-vdW": {"core_hours": 233.21}, "HSE06-D3(BJ)": {"core_hours": 24.61, "card_hours": 0.04}, "ωB97M-V": {"core_hours": 32.77, "card_hours": 0.06}, "searches, and other runs": {"core_hours": 555.1, "card_hours": 0.18}}}